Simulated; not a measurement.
{"formula": "OsSbSe", "space_group": "P2_1/c", "property": "effective masses", "method": {"name": "r²SCAN without spin–orbit coupling or phonons, as the bare bands' conductivity masses, averaged over each edge's carriers at 300 K", "program": "The DFT code and BoltzTraP2 26.3.1", "known_error": "We have no test on the edges of a gap that may lie between d levels, whose masses depend strongly on the functional."}, "notes": ["A carrier's mass is the harmonic mean over directions.", "The distance to the next band is the least at one k-point, among the states within 0.1 eV of the edge.", "Spin–orbit coupling on its heavy atoms can change the masses markedly.", "Coordinates of k are in the reciprocal axes of the conventional cell.", "The remaining notes are on the crystal's structure and ground state.", "The gap in r²SCAN is typically 20 to 30% too narrow, by our tests.", "With spin–orbit coupling a gap in r²SCAN is usually too narrow, so it needn't be nearer the real one than the gap without."], "caution": "Some of these results are doubtful; see the notes after them.", "structure": {"cell": {"a": 6.414, "b": 6.338, "c": 6.454, "beta": 112.8}, "sites": [["Os", "4e", 0.2131, 0.0053, 0.2001], ["Sb", "4e", 0.3553, 0.635, 0.121], ["Se", "4e", 0.1502, 0.1331, 0.8175]], "relaxed_in": "r²SCAN", "starting_structure": "a calculated one from the Materials Project"}, "values": {"electron_mass_mₑ": 1.8, "electron_masses_by_direction_mₑ": {"at 18° from the normal to the bc plane": 1.1, "at 18° from c": 2.0, "along b": 3.4}, "electron_density_of_states_mass_mₑ": 2.3, "effective_density_of_conduction_states_at_300_K_per_cm3": 8.8e+19, "conduction_bottom_at": "Γ", "distance_to_the_next_conduction_band_eV": 0.2, "hole_mass_mₑ": 1.0, "hole_masses_by_direction_mₑ": {"along b": 0.63, "at 4° from the normal to the bc plane": 1.1, "at 4° from c": 1.9}, "hole_density_of_states_mass_mₑ": 4.4, "effective_density_of_valence_states_at_300_K_per_cm3": 2.3e+20, "valence_top_at": "near k = (0.13, 0.36, 0.18)", "distance_to_the_next_valence_band_eV": 0.0}, "ground_state": {"method": "r²SCAN", "program": "dft", "energy_above_hull_meV_per_atom": 0, "magnetic_order": "none"}, "notes_on_the_results": {"notes": ["HSE06 puts the valence top at zone-boundary point k = (0, 0.5, 0.5), so the holes' masses may differ from these."]}, "run_times": {"this_property": ["r²SCAN single point with band energies, 5 runs (12 atoms, 40 k-points): from 9 s (bands at 75 k-points) to 29 s (bands at 320 k-points) on 16 vCPUs (AMD EPYC), summing to 1.7 min.", "r²SCAN single point with band energies, 2 runs (12 atoms, 40 k-points): 10 s (bands at 1 k-point) and 21 s (bands at 49 k-points) on 4 vCPUs (AMD EPYC).", "BoltzTraP2, band interpolation and Boltzmann transport (12 atoms, 8 bands, 628 irreducible k-points): 30 s on 4 vCPUs (AMD EPYC).", "Together these used 31 vCPU-minutes."]}}